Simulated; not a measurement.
{"formula": "HfNH", "space_group": "F-43m", "property": "refractive index and optical absorption", "method": {"name": "r²SCAN by independent particles, moved to HSE06's gap, without excitons, local fields, phonons or spin–orbit coupling", "program": "dft", "known_error": "In our tests on 54 crystals with direct gaps over 1.2 eV, it missed the refractive index measured below the gap by 3% on average, while Abbe numbers were about a quarter too high, and absorption near the edge was often only half the measured."}, "notes": ["The onsets share the error of HSE06's gap. In our tests on 150 semiconductors to which it gave 1 to 4 eV, HSE06 missed the measured gap by 0.3 eV on average, and was up to about 1 eV too narrow in ionic ones.", "Coordinates of k are in the reciprocal axes of the conventional cell.", "The remaining notes are on the crystal's structure and ground state.", "The gap in r²SCAN is typically 20 to 30% too narrow, by our tests."], "caution": "Some of these results are doubtful; see the notes after them.", "values": {"refractive_index_at_long_wavelengths": 2.85, "electronic_permittivity": 8.12, "refractive_index_at_589_nm": 3.06, "abbe_number": 10, "onset_of_direct_absorption_at_1_per_μm_eV": 3.31, "onset_above_band_gap_eV": 0.29, "onset_of_direct_absorption_at_10_per_μm_eV": 3.34, "direct_absorption_at_589_nm_per_μm": 0, "efficiency_of_an_ideal_solar_cell_0.5_μm_thick_by_direct_absorption_percent": 2.0}, "structure": {"cell": {"a": 4.956}, "sites": [["Hf", "4a", 0, 0, 0], ["N", "4c", 0.25, 0.25, 0.25], ["H", "4d", 0.75, 0.75, 0.75]], "relaxed_in": "r²SCAN", "starting_structure": "a calculated one from the Open Quantum Materials Database"}, "ground_state": {"method": "r²SCAN", "program": "dft", "energy_above_hull_meV_per_atom": 0, "magnetic_order": "none"}, "notes_on_the_results": {"notes": ["Every transition is moved up by 0.67 eV, which makes the least direct gap 3.31 eV, as in HSE06. The band gap in HSE06 is 3.02 eV, and without phonons nothing is absorbed between the two.", "The transition across r²SCAN's least direct gap, at a point near k = (0.39, 0.39, 0), is allowed: its Kane energy 2|p|²/m is 3.39 eV, as a mean over polarisations.", "Up to 10 eV, the mean ε₂, smoothed by 0.1 eV, has peaks of 14 at 3.8 eV, 5.9 at 5.7 eV, 15 at 6.6 eV and 11 at 8.1 eV.", "Sunlight (AM1.5G) offers 1.8 mA/cm² above the band gap of 3.02 eV, of which a film 500 nm thick on a mirror, with no reflection at its front, absorbs 0.8 by direct transitions. With only the radiative loss of a perfect absorber with that gap, a film's efficiency would be 2.0%.", "Spin–orbit coupling, which is left out, narrows the least direct gap by 0.09 eV, and may move the onsets by as much."]}, "run_times": {"this_property": ["HSE06 single point with band energies (3 atoms, 7×7×7 k-mesh, bands at 5 k-points): 8 s on 16 vCPUs (AMD EPYC).", "r²SCAN single point with independent-particle optics (3 atoms, 8×8×8 k-mesh, 30 bands, k·p interpolation between the k-points): 13 s on 4 vCPUs (AMD EPYC).", "r²SCAN single point with independent-particle optics (3 atoms, 8×8×8 k-mesh, 1 k-point for the optics, 11 empty bands): 4 s on 4 vCPUs (AMD EPYC).", "Together these used 3.3 vCPU-minutes."]}}